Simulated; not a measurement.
{"series": "ZrO2 with 2 Ge on cation sites and n uncompensated anion vacancies, in a cell of 32 formula units, stress-free", "what_changes": "the number n", "about": "These values are gathered from the members' own records, and the series may have further members that aren't given here. A pair of members is compared in the methods that have both. The methods disagree on it if two put it in opposite orders, each by more than any stated margin, and it's otherwise too close to tell if one is within that margin. Signs are counted likewise. A percentage is null where the mean size is within the margin. Agreement between methods doesn't show that they're right.", "quantities": [{"quantity": "the monoclinic (P2₁/c) phase's energy over the polar phase's, in meV per formula unit", "methods_and_checks": ["DFT, from structures that the learned potential PET-MAD proposed. Each semilocal functional has its own relaxations, and any other method is a single point on those of r²SCAN+rVV10. The nearest checks against measurements follow, for r²SCAN+rVV10. The tetragonal phase's energy over the monoclinic's at 0 K, against the heats of that change in hot HfO2 and ZrO2: 28% too high on 2 values (mark 30%); the change is 98% off. This missed our marks. Whether the dopants with which one lab found a high remanent polarisation (Y, La, Sr, Ba, Nd, Sm and Er) favour polar over monoclinic HfO2, at 6.25%, more than those with a low one (Al, Ga, In, Mg, Co and Ni): 42 of 42 pairs go the right way. This met our marks. The order within either group wasn't tested. Which way HfO2's phases move with more Y, Sr, Ba, Mg or Ce, against experiment: 5 of 6 go the right way. This met our marks. The wrong one is Mg's."], "members": [{"member": "n = 0 (Zr30Ge2O64)", "r²SCAN+rVV10": -28.2, "r²SCAN": -42.4, "PBEsol": -45.9, "LDA": -34.7, "HSE06": -55.8}, {"member": "n = 1 (Zr30Ge2O63)", "r²SCAN+rVV10": -29.5, "r²SCAN": -44.3, "PBEsol": -47.2, "LDA": -35.5, "HSE06": -56.6}, {"member": "n = 2 (Zr30Ge2O62)", "r²SCAN+rVV10": -16.8, "r²SCAN": -30.8, "PBEsol": -35.6, "LDA": -24.8, "HSE06": -43.3}], "agreement": {"margin": 2.0, "all methods": {"on_each_member's_sign": {"agree": 3, "disagree": 0}, "on_each_pair's_order": {"agree": 2, "disagree": 0, "too_close_to_tell": 1}}, "r²SCAN against r²SCAN+rVV10": {"on_each_member's_sign": {"agree": 3, "disagree": 0}, "on_each_pair's_order": {"agree": 2, "disagree": 0, "too_close_to_tell": 1}, "mean_difference": -14.3, "mean_absolute_difference_as_percent_of_the_mean_size": 57.7, "mean_absolute_difference_in_changes_between_members_as_percent_of_their_mean_size": 6.3}, "PBEsol against r²SCAN+rVV10": {"on_each_member's_sign": {"agree": 3, "disagree": 0}, "on_each_pair's_order": {"agree": 2, "disagree": 0, "too_close_to_tell": 1}, "mean_difference": -18.1, "mean_absolute_difference_as_percent_of_the_mean_size": 72.8, "mean_absolute_difference_in_changes_between_members_as_percent_of_their_mean_size": 8.7}, "LDA against r²SCAN+rVV10": {"on_each_member's_sign": {"agree": 3, "disagree": 0}, "on_each_pair's_order": {"agree": 2, "disagree": 0, "too_close_to_tell": 1}, "mean_difference": -6.83, "mean_absolute_difference_as_percent_of_the_mean_size": 27.5, "mean_absolute_difference_in_changes_between_members_as_percent_of_their_mean_size": 15.7}, "HSE06 against r²SCAN+rVV10": {"on_each_member's_sign": {"agree": 3, "disagree": 0}, "on_each_pair's_order": {"agree": 2, "disagree": 0, "too_close_to_tell": 1}, "mean_difference": -27.1, "mean_absolute_difference_as_percent_of_the_mean_size": 109.0, "mean_absolute_difference_in_changes_between_members_as_percent_of_their_mean_size": 8.7}}}, {"quantity": "the tetragonal (P4₂/nmc) phase's energy over the polar phase's, in meV per formula unit", "methods_and_checks": ["DFT, from structures that the learned potential PET-MAD proposed. Each semilocal functional has its own relaxations, and any other method is a single point on those of r²SCAN+rVV10. The nearest checks against measurements follow, for r²SCAN+rVV10. The tetragonal phase's energy over the monoclinic's at 0 K, against the heats of that change in hot HfO2 and ZrO2: 28% too high on 2 values (mark 30%); the change is 98% off. This missed our marks. Whether the dopants with which one lab found a high remanent polarisation (Y, La, Sr, Ba, Nd, Sm and Er) favour polar over monoclinic HfO2, at 6.25%, more than those with a low one (Al, Ga, In, Mg, Co and Ni): 42 of 42 pairs go the right way. This met our marks. The order within either group wasn't tested. Which way HfO2's phases move with more Y, Sr, Ba, Mg or Ce, against experiment: 5 of 6 go the right way. This met our marks. The wrong one is Mg's."], "members": [{"member": "n = 0 (Zr30Ge2O64)", "r²SCAN+rVV10": -19.9, "r²SCAN": -14.9, "PBEsol": -15.5, "LDA": -33.2, "HSE06": -13.5}, {"member": "n = 1 (Zr30Ge2O63)", "r²SCAN+rVV10": -19.0, "r²SCAN": -13.9, "PBEsol": -13.6, "LDA": -29.6, "HSE06": -11.9}, {"member": "n = 2 (Zr30Ge2O62)", "r²SCAN+rVV10": -16.0, "r²SCAN": -8.8, "PBEsol": -12.7, "LDA": -29.7, "HSE06": -5.9}], "agreement": {"margin": 2.0, "all methods": {"on_each_member's_sign": {"agree": 3, "disagree": 0}, "on_each_pair's_order": {"agree": 1, "disagree": 0, "too_close_to_tell": 2}}, "r²SCAN against r²SCAN+rVV10": {"on_each_member's_sign": {"agree": 3, "disagree": 0}, "on_each_pair's_order": {"agree": 2, "disagree": 0, "too_close_to_tell": 1}, "mean_difference": 5.77, "mean_absolute_difference_as_percent_of_the_mean_size": 31.5, "mean_absolute_difference_in_changes_between_members_as_percent_of_their_mean_size": 56.4}, "PBEsol against r²SCAN+rVV10": {"on_each_member's_sign": {"agree": 3, "disagree": 0}, "on_each_pair's_order": {"agree": 1, "disagree": 0, "too_close_to_tell": 2}, "mean_difference": 4.37, "mean_absolute_difference_as_percent_of_the_mean_size": 23.9, "mean_absolute_difference_in_changes_between_members_as_percent_of_their_mean_size": 53.8}, "LDA against r²SCAN+rVV10": {"on_each_member's_sign": {"agree": 3, "disagree": 0}, "on_each_pair's_order": {"agree": 1, "disagree": 0, "too_close_to_tell": 2}, "mean_difference": -12.5, "mean_absolute_difference_as_percent_of_the_mean_size": 68.5, "mean_absolute_difference_in_changes_between_members_as_percent_of_their_mean_size": 79.5}, "HSE06 against r²SCAN+rVV10": {"on_each_member's_sign": {"agree": 3, "disagree": 0}, "on_each_pair's_order": {"agree": 2, "disagree": 0, "too_close_to_tell": 1}, "mean_difference": 7.87, "mean_absolute_difference_as_percent_of_the_mean_size": 43.0, "mean_absolute_difference_in_changes_between_members_as_percent_of_their_mean_size": 94.9}}}, {"quantity": "the polar phase's gap, in eV", "methods_and_checks": ["DFT, from structures that the learned potential PET-MAD proposed. Each semilocal functional has its own relaxations, and any other method is a single point on those of r²SCAN+rVV10. The gap counts a defect's level. The nearest checks against measurements follow. The HSE06 gap, against a film of Hf0.5Zr0.5O2: 6% too high on 1 value (mark 10%). This met our marks."], "members": [{"member": "n = 0 (Zr30Ge2O64)", "r²SCAN+rVV10": 4.31, "r²SCAN": 4.34, "PBEsol": 3.66, "LDA": 3.67, "HSE06": 5.44}, {"member": "n = 1 (Zr30Ge2O63)", "r²SCAN+rVV10": 2.94, "r²SCAN": 2.99, "PBEsol": 2.49, "LDA": 2.42, "HSE06": 3.68}, {"member": "n = 2 (Zr30Ge2O62)", "r²SCAN+rVV10": 2.87, "r²SCAN": 2.96, "PBEsol": 2.45, "LDA": 2.33, "HSE06": 3.61}], "agreement": {"margin": 0.03, "all methods": {"on_each_member's_sign": {"agree": 3, "disagree": 0}, "on_each_pair's_order": {"agree": 2, "disagree": 0, "too_close_to_tell": 1}}, "r²SCAN against r²SCAN+rVV10": {"on_each_member's_sign": {"agree": 3, "disagree": 0}, "on_each_pair's_order": {"agree": 2, "disagree": 0, "too_close_to_tell": 1}, "mean_difference": 0.0567, "mean_absolute_difference_as_percent_of_the_mean_size": 1.7, "mean_absolute_difference_in_changes_between_members_as_percent_of_their_mean_size": 4.2}, "PBEsol against r²SCAN+rVV10": {"on_each_member's_sign": {"agree": 3, "disagree": 0}, "on_each_pair's_order": {"agree": 3, "disagree": 0}, "mean_difference": -0.507, "mean_absolute_difference_as_percent_of_the_mean_size": 15.0, "mean_absolute_difference_in_changes_between_members_as_percent_of_their_mean_size": 16.0}, "LDA against r²SCAN+rVV10": {"on_each_member's_sign": {"agree": 3, "disagree": 0}, "on_each_pair's_order": {"agree": 3, "disagree": 0}, "mean_difference": -0.567, "mean_absolute_difference_as_percent_of_the_mean_size": 16.8, "mean_absolute_difference_in_changes_between_members_as_percent_of_their_mean_size": 8.3}, "HSE06 against r²SCAN+rVV10": {"on_each_member's_sign": {"agree": 3, "disagree": 0}, "on_each_pair's_order": {"agree": 3, "disagree": 0}, "mean_difference": 0.87, "mean_absolute_difference_as_percent_of_the_mean_size": 25.8, "mean_absolute_difference_in_changes_between_members_as_percent_of_their_mean_size": 27.1}}}, {"quantity": "the barrier to uniform reversal by the tetragonal structure, in meV per formula unit", "methods_and_checks": ["DFT, from structures that the learned potential PET-MAD proposed. Each semilocal functional has its own relaxations, and any other method is a single point on those of r²SCAN+rVV10. A barrier is its top over the starting state, so it leaves out the larger climb from any lower structure on the way. Barriers have no measured values. The nearest checks against measurements follow, for r²SCAN+rVV10. The steepest slope of a uniform reversal's energy against its polarisation, on the route where it's least, against the coercive fields along c of (111) HfO2 films with Ce, Y or Zr: 7.7 times as large on 5 values (mark 50%). This missed our marks. Films switch by nuclei and moving walls."], "members": [{"member": "n = 0 (Zr30Ge2O64)", "note": "Its own record lists a doubt. In r²SCAN+rVV10 the band by the tetragonal structure passes through a structure 20 meV per formula unit below both polar states. The barrier that is given counts from the start, and the climb out of that structure is larger.", "r²SCAN+rVV10": 19.2, "r²SCAN": 17.3, "PBEsol": 20.8, "LDA": 22.0, "HSE06": 16.9}, {"member": "n = 1 (Zr30Ge2O63)", "note": "Its own record lists a doubt. In LDA the band by the tetragonal structure settled on another way than in r²SCAN+rVV10, so its top (32.8 meV per formula unit) isn't counted as this route's barrier.", "r²SCAN+rVV10": 22.5, "r²SCAN": 21.3, "PBEsol": 25.4, "HSE06": 21.9}, {"member": "n = 2 (Zr30Ge2O62)", "note": "No value, as the reversed state relaxed to a structure nearer to the tetragonal phase."}], "agreement": {"margin": 2.0, "all methods": {"on_each_member's_sign": {"agree": 2, "disagree": 0}, "on_each_pair's_order": {"agree": 1, "disagree": 0}}, "r²SCAN against r²SCAN+rVV10": {"on_each_member's_sign": {"agree": 2, "disagree": 0}, "on_each_pair's_order": {"agree": 1, "disagree": 0}, "mean_difference": -1.55, "mean_absolute_difference_as_percent_of_the_mean_size": 7.4, "mean_absolute_difference_in_changes_between_members_as_percent_of_their_mean_size": 21.2}, "PBEsol against r²SCAN+rVV10": {"on_each_member's_sign": {"agree": 2, "disagree": 0}, "on_each_pair's_order": {"agree": 1, "disagree": 0}, "mean_difference": 2.25, "mean_absolute_difference_as_percent_of_the_mean_size": 10.8, "mean_absolute_difference_in_changes_between_members_as_percent_of_their_mean_size": 39.4}, "HSE06 against r²SCAN+rVV10": {"on_each_member's_sign": {"agree": 2, "disagree": 0}, "on_each_pair's_order": {"agree": 1, "disagree": 0}, "mean_difference": -1.45, "mean_absolute_difference_as_percent_of_the_mean_size": 7.0, "mean_absolute_difference_in_changes_between_members_as_percent_of_their_mean_size": 51.5}}}, {"quantity": "the barrier to uniform reversal across the cation planes, in meV per formula unit", "methods_and_checks": ["DFT, from structures that the learned potential PET-MAD proposed. Each semilocal functional has its own relaxations, and any other method is a single point on those of r²SCAN+rVV10. A barrier is its top over the starting state, so it leaves out the larger climb from any lower structure on the way. Barriers have no measured values. The nearest checks against measurements follow, for r²SCAN+rVV10. The steepest slope of a uniform reversal's energy against its polarisation, on the route where it's least, against the coercive fields along c of (111) HfO2 films with Ce, Y or Zr: 7.7 times as large on 5 values (mark 50%). This missed our marks. Films switch by nuclei and moving walls."], "members": [{"member": "n = 0 (Zr30Ge2O64)", "r²SCAN+rVV10": 143.3, "r²SCAN": 160.8, "PBEsol": 143.2, "LDA": 134.9, "HSE06": 183.6}, {"member": "n = 1 (Zr30Ge2O63)", "r²SCAN+rVV10": 131.0, "r²SCAN": 143.6, "PBEsol": 132.0, "LDA": 127.4, "HSE06": 163.2}, {"member": "n = 2 (Zr30Ge2O62)", "r²SCAN+rVV10": 123.1, "r²SCAN": 133.9, "PBEsol": 123.3, "LDA": 119.6, "HSE06": 151.6}], "agreement": {"margin": 2.0, "all methods": {"on_each_member's_sign": {"agree": 3, "disagree": 0}, "on_each_pair's_order": {"agree": 3, "disagree": 0}}, "r²SCAN against r²SCAN+rVV10": {"on_each_member's_sign": {"agree": 3, "disagree": 0}, "on_each_pair's_order": {"agree": 3, "disagree": 0}, "mean_difference": 13.6, "mean_absolute_difference_as_percent_of_the_mean_size": 10.3, "mean_absolute_difference_in_changes_between_members_as_percent_of_their_mean_size": 33.2}, "PBEsol against r²SCAN+rVV10": {"on_each_member's_sign": {"agree": 3, "disagree": 0}, "on_each_pair's_order": {"agree": 3, "disagree": 0}, "mean_difference": 0.367, "mean_absolute_difference_as_percent_of_the_mean_size": 0.3, "mean_absolute_difference_in_changes_between_members_as_percent_of_their_mean_size": 5.4}, "LDA against r²SCAN+rVV10": {"on_each_member's_sign": {"agree": 3, "disagree": 0}, "on_each_pair's_order": {"agree": 3, "disagree": 0}, "mean_difference": -5.17, "mean_absolute_difference_as_percent_of_the_mean_size": 3.9, "mean_absolute_difference_in_changes_between_members_as_percent_of_their_mean_size": 24.3}, "HSE06 against r²SCAN+rVV10": {"on_each_member's_sign": {"agree": 3, "disagree": 0}, "on_each_pair's_order": {"agree": 3, "disagree": 0}, "mean_difference": 33.7, "mean_absolute_difference_as_percent_of_the_mean_size": 25.4, "mean_absolute_difference_in_changes_between_members_as_percent_of_their_mean_size": 58.4}}}, {"quantity": "the barrier on the lowest free path found, in meV per formula unit", "methods_and_checks": ["DFT, from structures that the learned potential PET-MAD proposed. Each semilocal functional has its own relaxations, and any other method is a single point on those of r²SCAN+rVV10. A barrier is its top over the starting state, so it leaves out the larger climb from any lower structure on the way. On a free path the rows of atoms needn't reverse in step, so its barrier depends on the cell's size. The main method is r²SCAN+rVV10. The other methods have only the saddle that is highest in the main one. Barriers have no measured values. The nearest checks against measurements follow, for r²SCAN+rVV10. The steepest slope of a uniform reversal's energy against its polarisation, on the route where it's least, against the coercive fields along c of (111) HfO2 films with Ce, Y or Zr: 7.7 times as large on 5 values (mark 50%). This missed our marks. Films switch by nuclei and moving walls."], "members": [{"member": "n = 0 (Zr30Ge2O64)", "note": "Its own record lists a doubt. In PET-MAD the free path passes through a structure 14 meV per formula unit below both polar states. The barrier that is given counts from the start, and the climb out of that structure is larger.", "r²SCAN+rVV10": 4.8, "r²SCAN": 4.6, "PBEsol": 7.7, "LDA": 5.5, "HSE06": 4.7}, {"member": "n = 1 (Zr30Ge2O63)", "note": "Its rows are in step at its top.", "r²SCAN+rVV10": 21.4, "r²SCAN": 19.9, "PBEsol": 23.5, "LDA": 22.9, "HSE06": 19.6}, {"member": "n = 2 (Zr30Ge2O62)", "note": "Not every route had a reversed state to search towards. Its own record lists a doubt. In r²SCAN no saddle was found near the free path's top, so it has no value there.", "r²SCAN+rVV10": 38.3, "PBEsol": 36.9, "LDA": 34.8, "HSE06": 50.2}], "agreement": {"margin": 2.0, "all methods": {"on_each_member's_sign": {"agree": 3, "disagree": 0}, "on_each_pair's_order": {"agree": 3, "disagree": 0}}, "PBEsol against r²SCAN+rVV10": {"on_each_member's_sign": {"agree": 3, "disagree": 0}, "on_each_pair's_order": {"agree": 3, "disagree": 0}, "mean_difference": 1.2, "mean_absolute_difference_as_percent_of_the_mean_size": 9.9, "mean_absolute_difference_in_changes_between_members_as_percent_of_their_mean_size": 12.8}, "LDA against r²SCAN+rVV10": {"on_each_member's_sign": {"agree": 3, "disagree": 0}, "on_each_pair's_order": {"agree": 3, "disagree": 0}, "mean_difference": -0.433, "mean_absolute_difference_as_percent_of_the_mean_size": 8.8, "mean_absolute_difference_in_changes_between_members_as_percent_of_their_mean_size": 14.9}, "HSE06 against r²SCAN+rVV10": {"on_each_member's_sign": {"agree": 3, "disagree": 0}, "on_each_pair's_order": {"agree": 3, "disagree": 0}, "mean_difference": 3.33, "mean_absolute_difference_as_percent_of_the_mean_size": 21.4, "mean_absolute_difference_in_changes_between_members_as_percent_of_their_mean_size": 40.9}, "r²SCAN against r²SCAN+rVV10": {"on_each_member's_sign": {"agree": 2, "disagree": 0}, "on_each_pair's_order": {"agree": 1, "disagree": 0}, "mean_difference": -0.85, "mean_absolute_difference_as_percent_of_the_mean_size": 6.5, "mean_absolute_difference_in_changes_between_members_as_percent_of_their_mean_size": 7.8}}}, {"quantity": "the polarisation that reverses by the tetragonal structure, in μC/cm²", "methods_and_checks": ["DFT, from structures that the learned potential PET-MAD proposed. Each semilocal functional has its own relaxations, and any other method is a single point on those of r²SCAN+rVV10. The nearest checks against measurements follow, for r²SCAN+rVV10. The polarisation by the tetragonal route, against spontaneous ones inferred from Y-doped HfO2 films: 12% off on 3 values (mark 20%). This met our marks. That polarisation, against √3 times the remanent one of (111) HfO2 films with Ce, Y or Zr: 2.1 times as large on 5 values (mark 20%); the changes are 46% off; 2 of 2 go the right way. This missed our marks. A remanent value counts only the part of a film that is polar and switches."], "members": [{"member": "n = 0 (Zr30Ge2O64)", "r²SCAN+rVV10": 43.6, "r²SCAN": 40.7, "PBEsol": 45.3, "LDA": 48.0}, {"member": "n = 1 (Zr30Ge2O63)", "r²SCAN+rVV10": 41.2, "r²SCAN": 38.7, "PBEsol": 43.6, "LDA": 45.7}, {"member": "n = 2 (Zr30Ge2O62)", "note": "No value, as the reversed state relaxed to a structure nearer to the tetragonal phase."}], "agreement": {"margin": 0.3, "all methods": {"on_each_member's_sign": {"agree": 2, "disagree": 0}, "on_each_pair's_order": {"agree": 1, "disagree": 0}}, "r²SCAN against r²SCAN+rVV10": {"on_each_member's_sign": {"agree": 2, "disagree": 0}, "on_each_pair's_order": {"agree": 1, "disagree": 0}, "mean_difference": -2.7, "mean_absolute_difference_as_percent_of_the_mean_size": 6.4, "mean_absolute_difference_in_changes_between_members_as_percent_of_their_mean_size": 16.7}, "PBEsol against r²SCAN+rVV10": {"on_each_member's_sign": {"agree": 2, "disagree": 0}, "on_each_pair's_order": {"agree": 1, "disagree": 0}, "mean_difference": 2.05, "mean_absolute_difference_as_percent_of_the_mean_size": 4.8, "mean_absolute_difference_in_changes_between_members_as_percent_of_their_mean_size": 29.2}, "LDA against r²SCAN+rVV10": {"on_each_member's_sign": {"agree": 2, "disagree": 0}, "on_each_pair's_order": {"agree": 1, "disagree": 0}, "mean_difference": 4.45, "mean_absolute_difference_as_percent_of_the_mean_size": 10.5, "mean_absolute_difference_in_changes_between_members_as_percent_of_their_mean_size": 4.2}}}, {"quantity": "the polarisation that reverses across the cation planes, in μC/cm²", "methods_and_checks": ["DFT, from structures that the learned potential PET-MAD proposed. Each semilocal functional has its own relaxations, and any other method is a single point on those of r²SCAN+rVV10. The nearest checks against measurements follow, for r²SCAN+rVV10. The polarisation by the tetragonal route, against spontaneous ones inferred from Y-doped HfO2 films: 12% off on 3 values (mark 20%). This met our marks. That polarisation, against √3 times the remanent one of (111) HfO2 films with Ce, Y or Zr: 2.1 times as large on 5 values (mark 20%); the changes are 46% off; 2 of 2 go the right way. This missed our marks. A remanent value counts only the part of a film that is polar and switches."], "members": [{"member": "n = 0 (Zr30Ge2O64)", "r²SCAN+rVV10": 77.0, "r²SCAN": 79.0, "PBEsol": 75.8, "LDA": 75.2}, {"member": "n = 1 (Zr30Ge2O63)", "r²SCAN+rVV10": 72.4, "r²SCAN": 74.0, "PBEsol": 71.5, "LDA": 71.3}, {"member": "n = 2 (Zr30Ge2O62)", "r²SCAN+rVV10": 71.7, "r²SCAN": 73.5, "PBEsol": 70.5, "LDA": 69.9}], "agreement": {"margin": 0.3, "all methods": {"on_each_member's_sign": {"agree": 3, "disagree": 0}, "on_each_pair's_order": {"agree": 3, "disagree": 0}}, "r²SCAN against r²SCAN+rVV10": {"on_each_member's_sign": {"agree": 3, "disagree": 0}, "on_each_pair's_order": {"agree": 3, "disagree": 0}, "mean_difference": 1.8, "mean_absolute_difference_as_percent_of_the_mean_size": 2.4, "mean_absolute_difference_in_changes_between_members_as_percent_of_their_mean_size": 7.5}, "PBEsol against r²SCAN+rVV10": {"on_each_member's_sign": {"agree": 3, "disagree": 0}, "on_each_pair's_order": {"agree": 3, "disagree": 0}, "mean_difference": -1.1, "mean_absolute_difference_as_percent_of_the_mean_size": 1.5, "mean_absolute_difference_in_changes_between_members_as_percent_of_their_mean_size": 5.7}, "LDA against r²SCAN+rVV10": {"on_each_member's_sign": {"agree": 3, "disagree": 0}, "on_each_pair's_order": {"agree": 3, "disagree": 0}, "mean_difference": -1.57, "mean_absolute_difference_as_percent_of_the_mean_size": 2.1, "mean_absolute_difference_in_changes_between_members_as_percent_of_their_mean_size": 13.2}}}]}